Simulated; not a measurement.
{"series": "As on Ge's site in different crystals", "what_changes": "the host, in order of its band gap", "about": "These values are gathered from the members' own records, and the series may have further members that aren't given here. A pair of members is compared in the methods that have both. The methods disagree on it if two put it in opposite orders, each by more than any stated margin, and it's otherwise too close to tell if one is within that margin. Signs are counted likewise. A percentage is null where the mean size is within the margin. Agreement between methods doesn't show that they're right.", "quantities": [{"quantity": "the donor level, at which it stops being positive, in eV below the conduction-band bottom", "methods_and_checks": ["Each member is one guest atom in a supercell at one k-point, corrected for the cell's size, and usually by a larger cell in r²SCAN, which in narrow gaps has four. With VASP its structures were searched for in PBEsol and relaxed in r²SCAN, with rVV10 where that is named. The hybrids HSE06 and DD-RSH-CAM, in our DFT code, start mainly from those and from each other's, and r²SCAN's levels are set against HSE06's band edges, so the three aren't independent. Spin–orbit coupling is left out. Where an element has several sites, members may be on different ones. A value that isn't settled is left out, and the members' own records have further doubts. On 104 measured levels r²SCAN was 14% of the gap off on average, which passed our mark. It missed on 3d metals on a site and in Ge. On 105 measured levels HSE06 was 13% of the gap off on average, which passed our mark. It missed on 3d metals on a site, on interstitials and in Ge. On 98 measured levels DD-RSH-CAM was 16% of the gap off on average, which passed our mark. It missed on 3d metals on a site, on interstitials, in Ge, on single acceptors, on interstitial hydrogen and on 3d metals. The tests of the method as it's run here weren't blind: the calculation, and our rules for which values count, were refined after results on those cases had been seen, though nothing was fitted to them. In earlier blind tests against measurement, all three passed our mark on hydrogen and missed it on single donors, and r²SCAN passed it on 3d metals and missed it on single acceptors. A level in the gap is never negative, so the tally of signs says nothing here."], "members": [{"member": "Ge (Fd-3m)", "note": "A hydrogen-like model gives it in each method.", "r²SCAN": 0.0, "HSE06": 0.0, "DD-RSH-CAM": 0.0}, {"member": "GeTe (R3m)", "note": "It isn't settled in HSE06 and DD-RSH-CAM.", "r²SCAN+rVV10": 0.1}, {"member": "GeSi3 (P-4m2)", "note": "It is probably shallower than is given in r²SCAN. A spread carrier makes it less sure in HSE06 and DD-RSH-CAM.", "r²SCAN": 0.04, "HSE06": 0.1, "DD-RSH-CAM": 0.14}, {"member": "GeSe (Pnma)", "note": "It is (+1/−1) in each method.", "r²SCAN+rVV10": 0.42, "HSE06": 0.39, "DD-RSH-CAM": 0.34}, {"member": "Ge4Se3S (P-1)", "note": "It is (+1/−1) in each method.", "r²SCAN+rVV10": 0.58, "HSE06": 0.53, "DD-RSH-CAM": 0.49}, {"member": "Ge4SeS3 (P-1)", "note": "It is (+1/−1) in each method.", "r²SCAN+rVV10": 0.61, "HSE06": 0.58, "DD-RSH-CAM": 0.53}, {"member": "GeSe2 (I-42d)", "r²SCAN+rVV10": 1.34, "HSE06": 1.25, "DD-RSH-CAM": 1.41}, {"member": "GeO2 (P4_2/mnm)", "note": "It is (+1/−1) in DD-RSH-CAM. It isn't settled in r²SCAN and HSE06.", "DD-RSH-CAM": 0.46}, {"member": "GeO2 (P3_121)", "note": "It is (+1/−1) in each method.", "r²SCAN": 1.31, "HSE06": 1.21, "DD-RSH-CAM": 2.01}], "agreement": {"margin": 0.05, "all methods": {"on_each_member's_sign": {"agree": 5, "disagree": 0, "too_close_to_tell": 2}, "on_each_pair's_order": {"agree": 18, "disagree": 0, "too_close_to_tell": 3}}, "HSE06 against DD-RSH-CAM": {"on_each_member's_sign": {"agree": 6, "disagree": 0, "too_close_to_tell": 1}, "on_each_pair's_order": {"agree": 19, "disagree": 0, "too_close_to_tell": 2}, "mean_difference": -0.123, "mean_absolute_difference_as_percent_of_the_mean_size": 23.2, "mean_absolute_difference_in_changes_between_members_as_percent_of_their_mean_size": 34.8}, "r²SCAN+rVV10 against DD-RSH-CAM": {"on_each_member's_sign": {"agree": 4, "disagree": 0}, "on_each_pair's_order": {"agree": 5, "disagree": 0, "too_close_to_tell": 1}, "mean_difference": 0.045, "mean_absolute_difference_as_percent_of_the_mean_size": 11.6, "mean_absolute_difference_in_changes_between_members_as_percent_of_their_mean_size": 14.8}, "r²SCAN against DD-RSH-CAM": {"on_each_member's_sign": {"agree": 1, "disagree": 0, "too_close_to_tell": 2}, "on_each_pair's_order": {"agree": 2, "disagree": 0, "too_close_to_tell": 1}, "mean_difference": -0.267, "mean_absolute_difference_as_percent_of_the_mean_size": 37.2, "mean_absolute_difference_in_changes_between_members_as_percent_of_their_mean_size": 34.8}}}, {"quantity": "the acceptor level, at which it turns negative, in eV above the valence-band top", "methods_and_checks": ["Each member is one guest atom in a supercell at one k-point, corrected for the cell's size, and usually by a larger cell in r²SCAN, which in narrow gaps has four. With VASP its structures were searched for in PBEsol and relaxed in r²SCAN, with rVV10 where that is named. The hybrids HSE06 and DD-RSH-CAM, in our DFT code, start mainly from those and from each other's, and r²SCAN's levels are set against HSE06's band edges, so the three aren't independent. Spin–orbit coupling is left out. Where an element has several sites, members may be on different ones. A value that isn't settled is left out, and the members' own records have further doubts. On 104 measured levels r²SCAN was 14% of the gap off on average, which passed our mark. It missed on 3d metals on a site and in Ge. On 105 measured levels HSE06 was 13% of the gap off on average, which passed our mark. It missed on 3d metals on a site, on interstitials and in Ge. On 98 measured levels DD-RSH-CAM was 16% of the gap off on average, which passed our mark. It missed on 3d metals on a site, on interstitials, in Ge, on single acceptors, on interstitial hydrogen and on 3d metals. The tests of the method as it's run here weren't blind: the calculation, and our rules for which values count, were refined after results on those cases had been seen, though nothing was fitted to them. In earlier blind tests against measurement, all three passed our mark on hydrogen and missed it on single donors, and r²SCAN passed it on 3d metals and missed it on single acceptors. A level in the gap is never negative, so the tally of signs says nothing here."], "members": [{"member": "Ge (Fd-3m)", "note": "None was found in each method."}, {"member": "GeTe (R3m)", "note": "None is counted, though there may be one, in r²SCAN+rVV10. It isn't settled in HSE06 and DD-RSH-CAM."}, {"member": "GeSi3 (P-4m2)", "note": "None is counted, though there may be one, in each method."}, {"member": "GeSi (F-43m)", "note": "None is counted, though there may be one, in each method. It has no larger supercell."}, {"member": "GeSe (Pnma)", "note": "It is (+1/−1) in each method.", "r²SCAN+rVV10": 0.94, "HSE06": 0.97, "DD-RSH-CAM": 0.97}, {"member": "Ge4Se3S (P-1)", "note": "It is (+1/−1) in each method.", "r²SCAN+rVV10": 0.88, "HSE06": 0.93, "DD-RSH-CAM": 0.93}, {"member": "Ge4SeS3 (P-1)", "note": "It is (+1/−1) in each method.", "r²SCAN+rVV10": 1.01, "HSE06": 1.05, "DD-RSH-CAM": 1.04}, {"member": "GeSe2 (I-42d)", "r²SCAN+rVV10": 1.14, "HSE06": 1.24, "DD-RSH-CAM": 1.47}, {"member": "GeO2 (P4_2/mnm)", "note": "It is (+1/−1) in DD-RSH-CAM. None is counted, though there may be one, in r²SCAN. It isn't settled in HSE06.", "DD-RSH-CAM": 4.74}, {"member": "GeO2 (P3_121)", "note": "It is (+1/−1) in each method.", "r²SCAN": 4.17, "HSE06": 4.38, "DD-RSH-CAM": 6.37}], "agreement": {"margin": 0.05, "all methods": {"on_each_member's_sign": {"agree": 5, "disagree": 0}, "on_each_pair's_order": {"agree": 9, "disagree": 0, "too_close_to_tell": 1}}, "HSE06 against DD-RSH-CAM": {"on_each_member's_sign": {"agree": 5, "disagree": 0}, "on_each_pair's_order": {"agree": 9, "disagree": 0, "too_close_to_tell": 1}, "mean_difference": -0.442, "mean_absolute_difference_as_percent_of_the_mean_size": 20.7, "mean_absolute_difference_in_changes_between_members_as_percent_of_their_mean_size": 37.2}, "r²SCAN+rVV10 against DD-RSH-CAM": {"on_each_member's_sign": {"agree": 4, "disagree": 0}, "on_each_pair's_order": {"agree": 5, "disagree": 0, "too_close_to_tell": 1}, "mean_difference": -0.11, "mean_absolute_difference_as_percent_of_the_mean_size": 10.0, "mean_absolute_difference_in_changes_between_members_as_percent_of_their_mean_size": 54.4}}}, {"quantity": "formation energy from the elements at 0 K, with the Fermi level in mid-gap, in eV", "methods_and_checks": ["The guest comes from its element at 0 K, and any atom that it replaces returns to its own, so no compound limits their chemical potentials. The Fermi level is in the middle of HSE06's gap, and each method has its own lowest charge there. The elements have r²SCAN's structures and magnetic orders in each method, but for weak moments and moves worth under 0.05 eV, and any change that r²SCAN found in a larger supercell is added in each. Unless it's noted otherwise, the r²SCAN and rev-vdW-DF2 values are VASP's, shifted by our DFT code's difference from it on single points in r²SCAN. The HSE06 value comes from the same code and supercells as its levels, with no dispersion forces. The rev-vdW-DF2 value comes from single points in VASP on r²SCAN's structures and spins, at each charge within 0.5 eV of the lowest in r²SCAN. HSE06's and rev-vdW-DF2's formation energies haven't been checked against measurements."], "members": [{"member": "Ge (Fd-3m)", "r²SCAN": 0.44, "HSE06": 0.4, "rev-vdW-DF2": 0.41}, {"member": "GeTe (R3m)", "r²SCAN+rVV10": 0.64, "rev-vdW-DF2": 0.71}, {"member": "GeSi3 (P-4m2)", "r²SCAN": 0.09, "HSE06": 0.07, "rev-vdW-DF2": 0.12}, {"member": "GeSi (F-43m)", "note": "It has no larger supercell.", "r²SCAN": 0.33, "rev-vdW-DF2": 0.35}, {"member": "GeSe (Pnma)", "r²SCAN+rVV10": 0.84, "HSE06": 0.81, "rev-vdW-DF2": 0.81}, {"member": "Ge4Se3S (P-1)", "r²SCAN+rVV10": 0.91, "HSE06": 0.89, "rev-vdW-DF2": 0.91}, {"member": "Ge4SeS3 (P-1)", "r²SCAN+rVV10": 0.94, "HSE06": 0.92, "rev-vdW-DF2": 0.98}, {"member": "GeSe2 (I-42d)", "note": "The charge in mid-gap is −1 in r²SCAN+rVV10, 0 in HSE06, −1 in rev-vdW-DF2.", "r²SCAN+rVV10": 1.48, "HSE06": 1.66, "rev-vdW-DF2": 1.1}, {"member": "GeO2 (P4_2/mnm)", "r²SCAN": 1.62, "HSE06": 1.53, "rev-vdW-DF2": 1.35}, {"member": "GeO2 (P3_121)", "r²SCAN": 1.31, "HSE06": 1.26, "rev-vdW-DF2": 1.19}], "agreement": {"margin": 0.1, "all methods": {"on_each_member's_sign": {"agree": 9, "disagree": 0, "too_close_to_tell": 1}, "on_each_pair's_order": {"agree": 29, "disagree": 1, "too_close_to_tell": 6}}, "HSE06 against rev-vdW-DF2": {"on_each_member's_sign": {"agree": 7, "disagree": 0, "too_close_to_tell": 1}, "on_each_pair's_order": {"agree": 24, "disagree": 1, "too_close_to_tell": 3}, "mean_difference": 0.0837, "mean_absolute_difference_as_percent_of_the_mean_size": 13.8, "mean_absolute_difference_in_changes_between_members_as_percent_of_their_mean_size": 42.9}, "r²SCAN against rev-vdW-DF2": {"on_each_member's_sign": {"agree": 4, "disagree": 0, "too_close_to_tell": 1}, "on_each_pair's_order": {"agree": 9, "disagree": 0, "too_close_to_tell": 1}, "mean_difference": 0.074, "mean_absolute_difference_as_percent_of_the_mean_size": 13.7, "mean_absolute_difference_in_changes_between_members_as_percent_of_their_mean_size": 22.4}, "r²SCAN+rVV10 against rev-vdW-DF2": {"on_each_member's_sign": {"agree": 5, "disagree": 0}, "on_each_pair's_order": {"agree": 6, "disagree": 0, "too_close_to_tell": 4}, "mean_difference": 0.06, "mean_absolute_difference_as_percent_of_the_mean_size": 11.5, "mean_absolute_difference_in_changes_between_members_as_percent_of_their_mean_size": 102.1}}}]}